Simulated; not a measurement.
{"formula": "La5Ge6", "space_group": "Cmmm", "property": "surface energy and work function", "of": {"face": "(1 1 0)", "termination": "Ge, with La at 0.29 Å, Ge at 0.74 Å and La at 1.07 Å beneath it as cut"}, "method": {"name": "r²SCAN on a slab", "program": "dft", "known_error": "In our r²SCAN tests on four faces of Fe and Ni, work functions were 0.25 to 1.0 eV too low, and Fe's mean surface energy matched measurement; other magnets' are untested."}, "notes": ["The slab was started in the crystal's magnetic order, and no other was tried at the face.", "The surface stress is rough: in our test on one face of a metal, it went from 0.8 to 1.9 N/m with the mesh and the thickness.", "The slab is bare and stoichiometric. A learned potential (PET-OMat) chose its cut and starting positions, from which r²SCAN relaxed it. A reconstruction may have been missed, and no other thickness was tried."], "caution": "The crystal's structure or ground state is in some doubt; see the notes after the results.", "structure": {"cell": {"a": 4.139, "b": 30.222, "c": 4.603}, "sites": [["La", "2a", 0, 0, 0], ["La", "4i", 0, 0.3874, 0], ["La", "4j", 0, 0.1974, 0.5], ["Ge", "4i", 0, 0.2784, 0], ["Ge", "4j", 0, 0.0938, 0.5], ["Ge", "4j", 0, 0.4587, 0.5]], "relaxed_in": "r²SCAN", "starting_structure": "a calculated one from the Alexandria database", "slab": {"atoms": 33, "thickness_A": 12.3, "surface_cell": {"a": 4.6, "b": 15.25, "gamma": 90.0}}}, "values": {"surface_energy_J_per_m2": 0.79, "work_function_eV": 3.05, "tensile_surface_stress_averaged_over_directions_N_per_m": 1.8, "outer_atoms_move_out_from_slab_middle_A": {"Ge": -0.06}}, "ground_state": {"method": "r²SCAN", "program": "dft", "energy_above_hull_meV_per_atom": 33, "magnetic_order": "ferromagnetic", "kind_of_order_is_decided_in_this_method": false}, "notes_on_the_results": {"notes": ["The cut breaks 17.1 La–Ge (3.15 to 3.34 Å), 10.0 La–La (3.79 to 4.02 Å) and 5.7 Ge–Ge (2.49 to 2.69 Å) bonds per nm², for the two new faces together.", "The remaining notes are on the crystal's structure and ground state.", "The magnetic order is undecided, since the lowest states are too close to rank with confidence. DFT often gives a metal weak moments that the real one lacks, so this one's may not be real."]}, "run_times": {"this_property": ["The learned potential PET-OMat, first guess at the structure, which DFT may not use (11 atoms): 8 s on 4 vCPUs (Intel Xeon).", "The learned potential PET-OMat, screening and relaxations of candidate slabs, 3 runs (at most 96 atoms): from 62 s (1 face) to 3.7 min (15 faces) on 16 vCPUs, summing to 5.9 min.", "r²SCAN relaxation in a fixed cell (11 atoms, 72 k-points, spin-polarised, cell with vacuum, 5 steps): 60 s on 16 vCPUs (AMD EPYC).", "r²SCAN single point (11 atoms, 168 k-points, spin-polarised, cell with vacuum): 4.1 min on 4 vCPUs (Intel Xeon 6975P-C).", "r²SCAN single point (11 atoms, 840 k-points, spin-polarised): 60 s on 16 vCPUs (AMD EPYC).", "r²SCAN relaxation in a fixed cell, 3 runs (33 atoms, spin-polarised, cell with vacuum): from 5.1 min (24 k-points, 6 steps) to 7.1 min (27 k-points, 5 steps) on 16 vCPUs (Intel Xeon), summing to 18 min.", "r²SCAN single point, 5 runs (spin-polarised): from 59 s (11 atoms, 768 k-points) to 9.6 min (33 atoms, 56 k-points, cell with vacuum) on 16 vCPUs, summing to 23 min.", "Together these used 13 vCPU-hours.", "These runs were for 4 cuts of its faces together."]}}